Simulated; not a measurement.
{"formula": "La11Ni4Ge6", "space_group": "C2/m", "property": "optical response and colour of a metal", "method": {"name": "r²SCAN", "program": "dft", "known_error": "In our tests on 21 metals, its reflectance near 633 nm missed the measured one by 4 percentage points in the median, but by 19 to 28 in copper, TiN and AuAl₂, and in an earlier test by 38 in VN."}, "notes": ["The spectrum is that of independent particles, without local fields or spin–orbit coupling. The free electrons' damping isn't calculated, but taken as 0.1 eV. The transitions between bands are smeared by 0.1 eV, and their lifetimes, which would smooth peaks and dips, are left out.", "A reflectance is a flat surface's at normal incidence, and the colour is that of its mirror reflection in daylight. They and ε are means over polarisations. The film is free-standing and has that mean ε, and the sunlight is AM1.5G. The sphere is far smaller than the wavelength, and a value for a range is a mean over photon energy.", "r²SCAN misplaces the f levels of La, so the transitions from or to them are unreliable.", "The lowest plasmon is taken as the first energy at which ε₁ rises through zero with an ε₂ under 2, or under 5 if that zero is sharp. The strongest peak of energy loss can lie far higher. Over 8 eV ε₁ often grazes zero, so the plasmon can be many eV wide, and another zero could have counted. Its energy hasn't been tested against measurement."], "values": {"unscreened_plasma_energy_of_free_electrons_eV": 1.27, "least_unscreened_plasma_energy_over_polarisations_eV": 0.84, "polarisation_of_plasmon_and_onset": "in the direction in which the crystal conducts best", "lowest_plasmon_eV": 13.08, "interband_onset_eV": null, "reflectance_percent": {"450 nm": 48, "550 nm": 49, "633 nm": 50, "650 nm": 50}, "permittivity_at_633_nm": {"ε1": 2.7, "ε2": 18}, "interband_ε2": {"0.5 eV": 39, "0.75 eV": 26, "1 eV": 27, "1.25 eV": 29, "1.5 eV": 24, "2 eV": 18, "3 eV": 13, "5 eV": 8.0}, "colour_CIELAB": {"L*": 76, "a*": -1, "b*": 2, "C*": 2}, "sunlight_absorbed_by_an_opaque_piece_percent": 48, "daylight_through_a_10_nm_film_percent": 26, "width_of_hyperbolic_range_eV": 0.0, "absorption_of_a_small_sphere_in_water_um2_per_um3": {"400 to 700 nm": 16, "700 to 1350 nm": 4.9}, "mean_interband_ε2_from_800_to_2500_nm": 28}, "structure": {"cell": {"a": 18.579, "b": 4.392, "c": 14.144, "beta": 105.93}, "sites": [["La", "2a", 0, 0, 0], ["La", "4i", 0.0948, 0, 0.284], ["La", "4i", 0.1448, 0, 0.8518], ["La", "4i", 0.2134, 0, 0.5992], ["La", "4i", 0.3367, 0, 0.9091], ["La", "4i", 0.4539, 0, 0.3774], ["Ni", "4i", 0.0595, 0, 0.475], ["Ni", "4i", 0.2468, 0, 0.05], ["Ge", "4i", 0.261, 0, 0.2339], ["Ge", "4i", 0.3714, 0, 0.5494], ["Ge", "4i", 0.486, 0, 0.1514]], "relaxed_in": "r²SCAN", "starting_structure": "a measured one from the Crystallography Open Database"}, "ground_state": {"method": "r²SCAN", "program": "dft", "energy_above_hull_meV_per_atom": 0, "magnetic_order": "none"}, "notes_on_the_results": {"notes": ["The free electrons' plasma energy is 1.27 eV (1.6 along b, 1.3 along a and 0.8 perpendicular to the ab plane). The plasmon is given for light polarised in the direction in which the crystal conducts best. That polarisation's ε₁ first rises through zero at 0.42 eV, but with an ε₂ of 53 that is too damped to count as a plasmon. The lowest zero that is sharp, or has little loss, is the plasmon at 13.08 eV.", "For light polarised in the direction in which the crystal conducts best, the ε₂ of the transitions between bands is already over 1 at 0.3 eV, the lowest energy that is looked at, so no onset is given. A clear window, in which it stays under 1 just above the plasmon, is looked for only where the plasmon lies under 5 eV.", "At 633 nm, depending on the polarisation, the reflectance runs from 48 to 51%, a contrast of 3 points.", "The absorption of a small sphere of it in water has no strong, clear peak between 0.5 and 5 eV, but rises to 60 μm² per μm³ by 5 eV. The sphere's plasmon needs ε₁ near −3.5 and a small ε₂.", "From 3.85 eV to 4.76 eV, ε₁ is negative for one polarisation and positive for another, and that is the widest of several such stretches. But to count as hyperbolic it has to be larger in size than ε₂ in both, and no such range is 0.05 eV wide. Within that stretch it comes nearest at 4.24 eV, where ε is −1.7 + 8.7i at 4° from a and 1.0 + 8.2i along b."]}, "run_times": {"this_property": ["r²SCAN single point with independent-particle optics (21 atoms, 120 k-points, 304 empty bands): 2.5 h on 16 vCPUs (AMD EPYC)."]}}